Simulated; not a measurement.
{"formula": "Cr2MnFe", "space_group": "F-43m", "property": "optical response and colour of a metal", "method": {"name": "r²SCAN", "program": "dft", "known_error": "In our tests on 21 metals, its reflectance near 633 nm missed the measured one by 4 percentage points in the median, but by 19 to 28 in copper, TiN and AuAl₂, and in an earlier test by 38 in VN."}, "notes": ["The spectrum is that of independent particles, without local fields or spin–orbit coupling. The free electrons' damping isn't calculated, but taken as 0.1 eV. The transitions between bands are smeared by 0.1 eV, and their lifetimes, which would smooth peaks and dips, are left out.", "A reflectance is a flat surface's at normal incidence, and the colour is that of its mirror reflection in daylight. They and ε are means over polarisations. The film is free-standing and has that mean ε, and the sunlight is AM1.5G. The sphere is far smaller than the wavelength, and a value for a range is a mean over photon energy.", "These are the figures of the magnetic order that is given, and can change much with that order. The plasma energy and colour can be far off if the moments are false.", "The lowest plasmon is taken as the first energy at which ε₁ rises through zero with an ε₂ under 2, or under 5 if that zero is sharp. The strongest peak of energy loss can lie far higher. Over 8 eV ε₁ often grazes zero, so the plasmon can be many eV wide, and another zero could have counted. Its energy hasn't been tested against measurement.", "The remaining notes are on the crystal's structure and ground state.", "r²SCAN puts the magnetic metals Cr, Fe and Co too low in energy beside many of their compounds, so one that has been made can seem unstable, most of all where that element is among its competing phases.", "r²SCAN can give a metal moments that are too large, or that the real one lacks, and can choose the wrong order.", "r²SCAN's large moments on Cr made several metals' volumes over 5% too large in our tests."], "structure": {"cell": {"a": 5.859}, "sites": [["Cr", "4a", 0, 0, 0], ["Cr", "4c", 0.25, 0.25, 0.25], ["Mn", "4b", 0.5, 0.5, 0.5], ["Fe", "4d", 0.75, 0.75, 0.75]], "relaxed_in": "r²SCAN", "starting_structure": "a calculated one from the Open Quantum Materials Database"}, "values": {"unscreened_plasma_energy_of_free_electrons_eV": 2.04, "lowest_plasmon_eV": 15.63, "interband_onset_eV": null, "reflectance_percent": {"450 nm": 56, "550 nm": 53, "633 nm": 51, "650 nm": 51}, "permittivity_at_633_nm": {"ε1": 18, "ε2": 22}, "interband_ε2": {"0.5 eV": 23, "0.75 eV": 33, "1 eV": 22, "1.25 eV": 30, "1.5 eV": 19, "2 eV": 23, "3 eV": 26, "5 eV": 9.1}, "colour_CIELAB": {"L*": 78, "a*": -1, "b*": -2, "C*": 2}, "sunlight_absorbed_by_an_opaque_piece_percent": 47, "daylight_through_a_10_nm_film_percent": 16, "absorption_of_a_small_sphere_in_water_um2_per_um3": {"400 to 700 nm": 7.5, "700 to 1350 nm": 3.5}, "mean_interband_ε2_from_800_to_2500_nm": 26}, "ground_state": {"method": "r²SCAN", "program": "dft", "energy_above_hull_meV_per_atom": 175, "magnetic_order": "ferrimagnetic"}, "notes_on_the_results": {"notes": ["The mean ε₁ first rises through zero at 0.41 eV, but with an ε₂ of 37 that is too damped to count as a plasmon. The lowest zero that is sharp, or has little loss, is the plasmon at 15.63 eV.", "Up to 8 eV, the mean ε₂ of the transitions between bands has local peaks of 30 at 1.2 eV, 28 at 2.6 eV and 4.0 at 7.7 eV. It is already over 1 at 0.3 eV, the lowest energy that is looked at, so no onset is given. A clear window, in which it stays under 1 just above the plasmon, is looked for only where the plasmon lies under 5 eV.", "The absorption of a small sphere of it in water has no strong, clear peak between 0.5 and 5 eV, but rises to 47 μm² per μm³ by 5 eV. The sphere's plasmon needs ε₁ near −3.5 and a small ε₂."]}, "run_times": {"this_property": ["r²SCAN single point with independent-particle optics (4 atoms, 16×16×16 k-mesh, 69 bands, k·p interpolation between the k-points, spin-polarised): 2.5 min on 4 vCPUs (Intel Xeon)."]}}